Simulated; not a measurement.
{"formula": "RhPtSi", "space_group": "F-43m", "property": "orbital make-up of the electronic states", "method": {"name": "r²SCAN, with Löwdin's projections of the states", "program": "our DFT code", "known_error": "In our tests on 61 crystals, our DFT code and VASP agreed within 0.05 eV on a centre and 1 point on a share nine times in ten, but another choice of orbitals often changes a share by 10 to 60% of itself, and typically moves a centre by 0.1 eV, or by 0.3 for an early metal's d and 0.7 for a metal's p."}, "notes": ["Our DFT code projects the states on free atoms' orbitals, made orthogonal by Löwdin's method, and our own script averages over energy, so counts and shares are approximate.", "A shell's centre is the mean energy of the middle 80% of its filled states, over all its element's atoms, and its marks are the means around their 10% and 90% points. Its count includes its share of the bonds, so a formally empty shell has one too.", "Energies are from the Fermi level, and states are counted down to −12 eV, or −17 for Si 3p. A shell may have gaps between its marks, so its centre is a mean and needn't be a level. Weight in a distant band can pull a mark far out, and the centre too.", "Densities of states are of both spins, and are converged to about 5%, except beside narrow peaks and in dips. Those at the Fermi level are averaged over about 0.1 eV, so beside a steep edge they take in its tail.", "The rest of the states lies in shells that aren't named, such as most elements' outer s, or in no orbital, as between the atoms. Most metals' empty p shells aren't projected on, so their neighbours' counts and shares take in part of that weight.", "These states are calculated without spin–orbit coupling, which would split Pt 5d."], "structure": {"cell": {"a": 5.62}, "sites": [["Rh", "4a", 0, 0, 0], ["Pt", "4b", 0.5, 0.5, 0.5], ["Si", "4c", 0.25, 0.25, 0.25]], "relaxed_in": "r²SCAN", "starting_structure": "a calculated one from the Open Quantum Materials Database"}, "values": {"filled_shells": {"Rh 4d": {"electrons_per_atom": 8.4, "centre_eV": -2.72, "lower_mark_eV": -5.7, "upper_mark_eV": -1.0}, "Pt 5d": {"electrons_per_atom": 9.0, "centre_eV": -4.0, "lower_mark_eV": -6.2, "upper_mark_eV": -1.6}, "Si 3p": {"electrons_per_atom": 2.7, "centre_eV": -4.86, "lower_mark_eV": -6.8, "upper_mark_eV": -1.6}}, "states_at_the_fermi_level_per_eV_per_atom": 0.31, "mean_states_per_eV_per_atom_in_ranges_from_the_fermi_level": {"−1.5 to 0 eV": 0.68, "−0.3 to 0 eV": 0.37, "0 to 0.3 eV": 0.29, "0 to 1.5 eV": 0.21}, "shares_at_the_fermi_level_percent": {"Rh 4d": 45, "Pt 5d": 22, "Si 3p": 18, "the rest": 15}, "states_at_the_fermi_level_per_eV_per_atom_of_its_element": {"Rh 4d": 0.42, "Pt 5d": 0.2, "Si 3p": 0.17}}, "ground_state": {"method": "r²SCAN", "program": "our DFT code", "energy_above_hull_meV_per_atom": 0, "magnetic_order": "none"}, "notes_on_the_results": {"notes": ["Within 1.5 eV of the Fermi level the density of states, per eV and atom and averaged over about 0.1 eV, is highest (1.09) at the lower end of that range. Within 1.5 eV of the Fermi level it is lowest (0.14) at +0.80 eV."]}, "run_times": {"this_property": ["Our DFT code, r²SCAN single point with density of states (3 atoms, 11×11×11 k-mesh, 20×20×20 k-mesh for the density of states): 12 s on 4 vCPUs (AMD EPYC)."]}}